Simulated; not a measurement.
{"formula": "Mg6MnVO8", "space_group": "P4/mmm", "property": "lattice thermal conductivity", "of": {"temperature_K": 600}, "method": {"name": "the phonons' Boltzmann equation with three-phonon, four-phonon and isotope scattering but none by spins, and wave-like tunnelling between branches, on forces from r²SCAN+U", "program": "The DFT code, phono3py 4.13 and FourPhonon 1.3, with our own scripts for the force constants", "known_error": "In our test of r²SCAN near 300 K on 44 crystals that are bonded in three dimensions, it lay typically 13% above single crystals' measured values and 50% above polycrystals', and one in ten was off by a factor of 2. None of those was a metal or a magnet, or held hydrogen."}, "notes": ["The conductivity is a mean over directions, for the perfect lattice as it is at 0 K, whether or not that survives to this temperature.", "The force constants were fitted to the forces in 34 randomly displaced supercells, with Born charges found by perturbation theory with PBEsol+U, on the crystal as relaxed in that, with a U of 3.9 eV on Mn and 2.4 eV on V.", "The strongest bonds set the cubic forces' share, which says little of a loosely held atom.", "The carriers' medians are weighted by the heat that each mode carries, and that of the free path needn't be the product of the other two. These medians follow whichever modes still carry the heat, so more scattering can raise them.", "Branches are counted from the lowest at each wavevector.", "The phonons' mesh has 405 wavevectors, and a listed mode's share of the heat is that of all its equivalent wavevectors together. The modes nearest Γ also stand for the longer waves that the mesh misses, so their shares, and those of the lowest frequencies, depend on the mesh.", "Tunnelling between branches is in the conductivity, and is left out of the shares of the heat and of the medians.", "This cell is nearly made up of copies of a smaller one, whose branches it folds together, so tunnelling's share isn't settled. In our test, on structures that a learned potential relaxed and with its forces, practically pure MgO, Si and AlN in cells of 16 to 64 atoms got 11 to 25% less conductivity than in their own cells, and up to 22% of it counted as tunnelling, against under 1%.", "The crystal is taken as perfectly ordered, and any mixing of its elements on one kind of site, as in a solid solution, would usually lower the conductivity, and greatly if their masses differ widely.", "An element's sites are numbered in the order in which the structure lists them.", "The heat capacity and the diffusivity too are the vibrations' alone.", "Wavevectors q are in the reciprocal axes of the conventional cell.", "The remaining notes are on the crystal's structure and ground state.", "In our tests on oxides, the gap in r²SCAN with a U missed measured ones by 0.5 eV on average, and was about as often too wide as too narrow.", "r²SCAN+U can choose the wrong magnetic order, or give one to a crystal that really has none."], "caution": "The crystal's structure or ground state is in some doubt; see the notes after the results.", "values": {"conductivity_W_per_m_K": 12, "conductivity_by_axis_W_per_m_K": {"a": 13, "b": 13, "c": 11}, "isotopically_pure_conductivity_W_per_m_K": 12, "conductivity_in_100_nm_grains_W_per_m_K": 7.3, "conductivity_by_axis_within_one_100_nm_grain_W_per_m_K": {"a": 8.2, "b": 8.2, "c": 5.5}, "frequency_below_which_heat_is_carried_in_100_nm_grains_cm-1": {"50%": 160, "90%": 365}, "percent_of_heat_by_the_lowest_three_branches_in_100_nm_grains": 50, "lattice_thermal_diffusivity_mm2_per_s": 3.0, "isochoric_heat_capacity_MJ_per_m3_K": 3.99, "heat_carriers": {"median_free_path_nm": 46, "median_speed_km_per_s": 5.3, "median_lifetime_ps": 9.9, "percent_of_heat_capacity_that_carries_half_the_heat": 0.4}, "frequency_below_which_heat_is_carried_cm-1": {"50%": 100, "90%": 313}, "percent_of_heat_by_frequency_cm-1": {"0 to 50": 28, "50 to 100": 22, "100 to 150": 18, "150 to 200": 9, "200 to 250": 6, "250 to 300": 6, "300 to 350": 4, "350 to 400": 2, "over 400": 4}, "percent_of_heat_by_branch": {"1": 20, "2": 39, "3": 10, "4": 4, "5": 4, "6": 1, "7 to 48": 22}, "modes_that_carry_the_most_heat": [{"branch": 2, "at": "q = (1/9, 0, 0)", "equivalent_wavevectors": 4, "frequency_cm-1": 49, "speed_km_per_s": 5.4, "lifetime_ps": 69, "percent_of_heat": 9.2}, {"branch": 2, "at": "q = (1/9, 0, 1/5)", "equivalent_wavevectors": 8, "frequency_cm-1": 65, "speed_km_per_s": 5.4, "lifetime_ps": 38, "percent_of_heat": 8.4}, {"branch": 1, "at": "q = (1/9, 0, 0)", "equivalent_wavevectors": 4, "frequency_cm-1": 48, "speed_km_per_s": 5.5, "lifetime_ps": 58, "percent_of_heat": 8.0}, {"branch": 2, "at": "q = (0, 0, 1/5)", "equivalent_wavevectors": 2, "frequency_cm-1": 43, "speed_km_per_s": 5.4, "lifetime_ps": 88, "percent_of_heat": 5.2}, {"branch": 1, "at": "q = (0, 0, 1/5)", "equivalent_wavevectors": 2, "frequency_cm-1": 43, "speed_km_per_s": 5.4, "lifetime_ps": 88, "percent_of_heat": 5.2}, {"branch": 2, "at": "q = (1/9, 1/9, 0)", "equivalent_wavevectors": 4, "frequency_cm-1": 68, "speed_km_per_s": 5.5, "lifetime_ps": 30, "percent_of_heat": 3.5}, {"branch": 2, "at": "q = (1/9, 0, 2/5)", "equivalent_wavevectors": 8, "frequency_cm-1": 97, "speed_km_per_s": 4.9, "lifetime_ps": 16, "percent_of_heat": 2.3}, {"branch": 3, "at": "q = (1/9, 0, 1/5)", "equivalent_wavevectors": 8, "frequency_cm-1": 104, "speed_km_per_s": 8.5, "lifetime_ps": 4.0, "percent_of_heat": 2.2}], "heat_capacity_weighted_anharmonic_linewidth_percent_of_frequency": 2.6, "cubic_forces_at_classical_thermal_displacements_percent_of_harmonic": 19, "four_phonon_percent_of_heat_carrying_phonons_scattering": 14, "tunnelling_percent_of_conductivity": null}, "structure": {"cell": {"a": 4.258, "c": 8.52}, "sites": [["Mg", "1a", 0, 0, 0], ["Mg", "1c", 0.5, 0.5, 0], ["Mg", "4i", 0, 0.5, 0.2468], ["Mn", "1b", 0, 0, 0.5], ["V", "1d", 0.5, 0.5, 0.5], ["O", "2e", 0, 0.5, 0.5], ["O", "2f", 0, 0.5, 0], ["O", "2g", 0, 0, 0.242], ["O", "2h", 0.5, 0.5, 0.2456]], "relaxed_in": "r²SCAN+U (U = 1.7 eV on Mn and 1 eV on V)", "starting_structure": "a calculated one from the Materials Project"}, "ground_state": {"method": "r²SCAN+U", "program": "dft", "energy_above_hull_meV_per_atom": 36, "magnetic_order": "antiferromagnetic", "kind_of_order_is_decided_in_this_method": false}, "notes_on_the_results": {"notes": ["The forces are those of the antiferromagnetic state that was calculated, at 0 K. Its spins then have less symmetry than the crystal, so the fit averages the force constants over their domains, and misses the harmonic forces by 4.1%. Heat that the spins carry is left out, and so is their scattering of phonons. That scattering would lower the lattice's part, above all where the spins are disordered. In our test at 300 K, MnF₂, MnO and MnTe, and NiO and Fe₂O₃ with a U, came out at 0.7 to 1.4 times their measured conductivities, but Cr₂O₃ at 3.4 times.", "The conductivity would be 21% higher without four-phonon scattering, and unchanged in the relaxation-time approximation.", "Our own correction for the longest sound waves, which phono3py's mesh samples poorly, gives 17% of the conductivity.", "The grains' walls are taken to scatter every phonon. The conductivity in grains includes 0.95 W/(m K) of tunnelling, which was calculated again with the walls' scattering added to the modes' widths. The values by axis within one grain include tunnelling.", "Tunnelling isn't calculated again for the mean values without four-phonon scattering and with one isotope of each element, but is held at 0.95 W/(m K).", "By the fitted force constants, the lowest optical mode at Γ is 171 cm⁻¹, moving the atoms mostly perpendicular to c, with 47% of its kinetic energy on Mn, 25% on Mg (11% on Mg2) and 20% on O; and the lowest mode of the waves that double the cell, at Z, is 102 cm⁻¹, moving the atoms mostly perpendicular to c, with 33% of its kinetic energy on Mn, 25% on V, 25% on O (16% on O1) and 17% on Mg (17% on Mg3). A mode can be low because its atoms are heavy, so these shares needn't show which atom is held most loosely.", "A separate calculation of its harmonic spectrum, by frozen waves, found no imaginary mode at its own wavevectors.", "The remaining notes are on the crystal's structure and ground state.", "The lowest calculated mixture of competing phases rests on the fitted energy of Mn, with which that metal's compounds are usually off by 0.1 eV for each of its atoms, and seldom by over 0.3. Alloys and other metal-rich compounds of Mn are left out in r²SCAN+U, and one of them might lower the mixture.", "The magnetic order is undecided, since the lowest states are too close to rank with confidence.", "In rougher runs, whose k-points may differ, another magnetic order lies only 1.1 meV per Mn or V atom above the one that is given, and has a gap in r²SCAN+U that is about 0.4 eV narrower.", "In its magnetic order, a distortion strains the crystal by up to 0.4%, which is averaged out in the structure that is given."]}, "run_times": {"this_property": ["Drawing of randomly displaced supercells: 2 s on 4 vCPUs (AMD EPYC).", "r²SCAN+U single point, 38 runs (spin-polarised): from 14 s (96 atoms, 4 k-points) to 3.0 min (160 atoms, 6 k-points) on 16 vCPUs, summing to 37 min.", "PBEsol+U single point (32 atoms, 36 k-points, spin-polarised): 17 s on 4 vCPUs (Intel Xeon).", "PBEsol+U single point (32 atoms, 108 k-points, spin-polarised): 10 s on 16 vCPUs (Intel Xeon).", "PBEsol+U relaxation (32 atoms, 36 k-points, spin-polarised, 5 steps): 8 s on 16 vCPUs (AMD EPYC).", "PBEsol+U single point with band energies, 2 runs (32 atoms, 108 k-points, spin-polarised): 20 s (bands at 72 k-points) and 25 s (bands at 18 k-points) on 16 vCPUs.", "PBEsol+U DFPT permittivity and Born charges with their ground state (32 atoms, 72 k-points, further k-points of its own for the field's response, spin-polarised): 44 s on 16 vCPUs (AMD EPYC).", "phono3py and FourPhonon, phonon Boltzmann transport with three-phonon scattering and randomly sampled four-phonon processes, after a fit of force constants to given forces (16 atoms, 405 three-phonon q-points): 1.9 min on 16 vCPUs (AMD EPYC).", "Together these used 11 vCPU-hours."]}}